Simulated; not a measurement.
{"formula": "CuZn2TeO6", "space_group": "P2_1/c", "property": "altermagnetism and spin splitting", "method": {"name": "r²SCAN+U (U = 3 eV on Cu)", "program": "dft", "known_error": "Its classing of a given order agreed with a second analysis for all 137 antiferromagnets in our tests, so it is as sure as the calculated order and structure."}, "notes": ["In the calculated order, spins are parallel out to 4.98 Å, and opposed in all of the Cu–Cu pairs at 5.08 Å and in half at 5.51 Å. The real crystal's pattern can be another.", "The values leave out spin–orbit coupling.", "The remaining notes are on the crystal's structure and ground state.", "In our tests on ten oxides and oxychlorides of divalent Cu, the gap in r²SCAN with a U missed measured ones by 0.4 eV on average, and was from 1.0 too narrow to 0.4 too wide.", "r²SCAN+U can choose the wrong magnetic order, or give one to a crystal that really has none."], "values": {"is_altermagnet": false, "largest_spin_moment_within_a_sphere_μB": 0.7, "best_other_order_less_best_altermagnet_meV_per_magnetic_atom": -3.0}, "structure": {"cell": {"a": 4.982, "b": 5.08, "c": 9.786, "beta": 120.32}, "sites": [["Cu", "2a", 0, 0, 0], ["Zn", "4e", 0.2501, 0.0346, 0.7345], ["Te", "2d", 0.5, 0, 0.5], ["O", "4e", 0.1561, 0.1134, 0.301], ["O", "4e", 0.235, 0.6906, 0.0532], ["O", "4e", 0.4198, 0.2054, 0.1044]], "relaxed_in": "r²SCAN+U (U = 3 eV on Cu)", "starting_structure": "a calculated one from the Alexandria database"}, "ground_state": {"method": "r²SCAN+U", "program": "dft", "energy_above_hull_meV_per_atom": 33, "magnetic_order": "antiferromagnetic"}, "notes_on_the_results": {"notes": ["It isn't an altermagnet, since a translation takes one spin's atoms to the other's, which makes the two spins' bands the same at every k-point. Of the orders that were searched, the best altermagnet lies 3 meV per Cu higher. That compares the best order of each sort on the structure and k-points of the search's rougher runs, and so leaves out what each gains by relaxing."]}}